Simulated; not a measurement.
{"formula": "RbCuVCl6", "space_group": "C2", "property": "refractive index and optical absorption", "method": {"name": "r²SCAN+U+rVV10 by independent particles, moved to HSE06's gap, without excitons, local fields, phonons or spin–orbit coupling", "program": "dft", "known_error": "We have no test on magnets, and in our tests on 54 other crystals with direct gaps over 1.2 eV, it missed the refractive index measured below the gap by 3% on average."}, "notes": ["The onsets share the error of HSE06's gap. In our tests on 44 magnetic insulators of 3d metals, HSE06 missed the measured gap, mostly an edge of absorption, by 0.7 eV on average, and was usually too wide.", "Coordinates of k are in the reciprocal axes of the conventional cell.", "The remaining notes are on the crystal's structure and ground state.", "r²SCAN binds monovalent Cu in halides too weakly against divalent Cu and the metal, by 0.3 to 0.5 eV for each Cu atom in our tests against measurement. So it makes the real CuCl, CuBr and CuI unstable, and halides with less Cu too stable.", "r²SCAN+U+rVV10 can choose the wrong magnetic order, or give one to a crystal that really has none.", "With a U, an order of the d orbitals can distort a crystal far more than it really does."], "caution": "Some of these results are doubtful; see the notes after them.", "values": {"refractive_index_at_long_wavelengths": 1.78, "electronic_permittivity": 3.18, "refractive_index_at_589_nm": 1.85, "refractive_index_at_589_nm_by_polarisation": {"at 33° from c": 1.73, "at 37° from a": 1.9, "along b": 1.92}, "birefringence_at_long_wavelengths": 0.144, "birefringence_at_589_nm": 0.192, "abbe_number": null, "onset_of_direct_absorption_at_1_per_μm_eV": 2.62, "onset_above_band_gap_eV": 0.1, "onset_of_direct_absorption_at_10_per_μm_eV": 3.68, "direct_absorption_at_589_nm_per_μm": 0, "efficiency_of_an_ideal_solar_cell_0.5_μm_thick_by_direct_absorption_percent": 9.1}, "structure": {"cell": {"a": 6.554, "b": 10.41, "c": 7.192, "beta": 94.4}, "sites": [["Rb", "2a", 0, 0, 0], ["Cu", "2b", 0, 0.6966, 0.5], ["V", "2b", 0, 0.3517, 0.5], ["Cl", "4c", 0.1237, 0.5338, 0.6917], ["Cl", "4c", 0.1645, 0.2177, 0.717], ["Cl", "4c", 0.1909, 0.8479, 0.667]], "relaxed_in": "r²SCAN+U+rVV10 (U = 1 eV on V)", "starting_structure": "a calculated one from the Alexandria database"}, "ground_state": {"method": "r²SCAN+U+rVV10", "program": "dft", "energy_above_hull_meV_per_atom": 39, "magnetic_order": "ferrimagnetic", "kind_of_order_is_decided_in_this_method": false}, "notes_on_the_results": {"notes": ["Every transition is moved up by 1.65 eV, which makes the least direct gap 2.57 eV, as in HSE06. The band gap in HSE06 is 2.52 eV, and without phonons nothing is absorbed between the two.", "The transition across r²SCAN+U+rVV10's least direct gap, at a point near k = (0, 0.71, 0.5), is forbidden or nearly so: its Kane energy 2|p|²/m is under 0.01 eV. No transition at that point up to 3.0 eV higher has a mean Kane energy of 1 eV.", "Some polarisation reaches 1 per μm at 2.59 eV, and at 3.64 eV all of them do, a spread of 1.05 eV. The first polarisation lies nearly perpendicular to the bc plane and the last at 31° from c, 66° apart. In between, the strongest absorption falls back to 0.74 per μm, at 3.49 eV.", "Up to 10 eV, the mean ε₂, smoothed by 0.1 eV, has 6 peaks, of which the lowest in energy and the most prominent are 0.54 at 2.8 eV, 0.64 at 3.2 eV, 1.6 at 4.7 eV and 2.6 at 6.4 eV.", "The mean index rises by 0.1166 from 656 to 486 nm, for an Abbe number of 7.3, which doesn't count, since the crystal absorbs at or near those wavelengths.", "Sunlight (AM1.5G) offers 6.0 mA/cm² above the band gap of 2.52 eV, of which a film 500 nm thick on a mirror, with no reflection at its front, absorbs 4.5 by direct transitions. With only the radiative loss of a perfect absorber with that gap, a film's efficiency would be 9.1%. That is as uncertain as the absorption near the edge.", "The shift exceeds the gap that it corrects, so the strength of the absorption near the edge is uncertain. Where that absorption is strong, the index is uncertain too, even at long wavelengths. In a magnet one shift for all transitions is crude, and those within an ion's own shell, which colour many such crystals, are missing.", "The remaining notes are on the crystal's structure and ground state.", "The crystal's relaxation began in space group P312 with 9 atoms in the primitive cell, and didn't keep that symmetry.", "The magnetic order is undecided, since the lowest states are too close to rank with confidence.", "The gap depends on the order: in r²SCAN+U+rVV10 and on the same k-points, another state, with opposed spins and no net moment, has a gap that is 0.06 eV wider.", "The crystal has moments on Cu, which has no U, and in our tests on such compounds the gap in r²SCAN+U+rVV10 was typically a third of HSE06's."]}, "run_times": {"this_property": ["HSE06 single point with band energies (9 atoms, 30 k-points, bands at 6 k-points, spin-polarised): 40 s on 16 vCPUs (Intel Xeon).", "r²SCAN+U+rVV10 single point with independent-particle optics (9 atoms, 196 k-points, 92 bands, k·p interpolation between the k-points, spin-polarised): 32 s on 16 vCPUs (AMD EPYC).", "r²SCAN+U+rVV10 single point with independent-particle optics (9 atoms, 196 k-points, 1 k-point for the optics, 20 empty bands, spin-polarised): 56 s on 16 vCPUs (Intel Xeon).", "Together these used 34 vCPU-minutes."]}}